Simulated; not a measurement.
{"series": "A molecule breaks one of a surface atom's bonds (the etchant: HF; the surface: Ge(100)-(2×1), with one H on each dimer atom; the site: 1; the bond: to H; the atom's end groups: H; the atom's bonds to the solid: 3)", "what_changes": "the proton's relay", "about": "These values are gathered from the members' own records, and the series may have further members that aren't given here. A pair of members is compared in the methods that have both. The methods disagree on it if two put it in opposite orders, each by more than any stated margin, and it's otherwise too close to tell if one is within that margin. Signs are counted likewise. A percentage is null where the mean size is within the margin. Agreement between methods doesn't show that they're right.", "quantities": [{"quantity": "the barrier from the lowest earlier minimum on the surface to the saddle, in eV", "methods_and_checks": ["Plane-wave PAW DFT on slabs in VASP 6.6.1, with no zero-point terms. A learned potential proposed the structures, r²SCAN+rVV10 converged them, and any other method is a single point on those. Where 17 saddles from the same search were set against experiments, mostly for small molecules on silicon and metals, r²SCAN+rVV10's energy from the gas was off by 0.38 eV on average (70% of their mean size), and too low in 16. Against seven measured activation energies of eliminations from silanes, halodisilanes and germanes in the gas, r²SCAN+rVV10 with zero-point terms was off by 0.18 eV on average (8%), and missed our mark on the changes between like reactions (0.28 eV off, or about 100% of their mean size). On those molecules ωB97M-V (7%) and CCSD(T) (5%) met our marks. The highest step of one atom's removal didn't predict the measured activation energies of eight whole etches of Si and SiO₂, and missed our mark. Three of those, all by halogens or their atoms, had a stage for which no path to a stable product was found, and the other five were off by 0.8 eV on average (about 80%). These checks, and any counts of repeated searches, are from calculations in our DFT code, another code. The quickest 26 of 28 steps that were searched afresh in both codes had the same sort of outcome, though in one a search found only a part of the path. Their r²SCAN+rVV10 barriers and other energies differed by a mean 0.018 eV (under 2%), and by at most 0.05 eV but for two reaction energies (0.13 and 0.28 eV), whose searches probably found different products. The other 2 weren't compared. RPBE has no dispersion term, so can put a state that dispersion binds, as it does a large adsorbed molecule, far too high. The methods' agreement is therefore also counted without it. A value “on a cluster” is a hybrid's on the slab, corrected to the named method on a cluster that is cut from it, and so isn't independent of that hybrid's."], "members": [{"member": "HF", "r²SCAN+rVV10": 1.12, "CCSD(T) on a cluster": 1.48, "HSE06-D3(BJ)": 1.29, "rev-vdW-DF2": 0.94, "RPBE": 1.26, "ωB97M-V on a cluster": 1.24}, {"member": "H₂O", "r²SCAN+rVV10": 1.43, "CCSD(T) on a cluster": 1.91, "HSE06-D3(BJ)": 1.6, "rev-vdW-DF2": 1.27, "RPBE": 1.24, "ωB97M-V on a cluster": 1.77}, {"member": "NH₃", "r²SCAN+rVV10": 1.24, "CCSD(T) on a cluster": 1.58, "HSE06-D3(BJ)": 1.34, "rev-vdW-DF2": 1.13, "RPBE": 1.09, "ωB97M-V on a cluster": 1.49}, {"member": "none", "r²SCAN+rVV10": 1.44, "CCSD(T) on a cluster": 1.8, "HSE06-D3(BJ)": 1.58, "rev-vdW-DF2": 1.29, "RPBE": 1.38, "ωB97M-V on a cluster": 1.63}], "agreement": {"margin": 0.03, "all methods but CCSD(T) on a cluster and RPBE and ωB97M-V on a cluster": {"on_each_member's_sign": {"agree": 4, "disagree": 0}, "on_each_pair's_order": {"agree": 5, "disagree": 0, "too_close_to_tell": 1}}, "all methods": {"on_each_member's_sign": {"agree": 4, "disagree": 0}, "on_each_pair's_order": {"agree": 3, "disagree": 2, "too_close_to_tell": 1}}, "HSE06-D3(BJ) against r²SCAN+rVV10": {"on_each_member's_sign": {"agree": 4, "disagree": 0}, "on_each_pair's_order": {"agree": 5, "disagree": 0, "too_close_to_tell": 1}, "mean_difference": 0.145, "mean_absolute_difference_as_percent_of_the_mean_size": 11.1, "mean_absolute_difference_in_changes_between_members_as_percent_of_their_mean_size": 20.9}, "rev-vdW-DF2 against r²SCAN+rVV10": {"on_each_member's_sign": {"agree": 4, "disagree": 0}, "on_each_pair's_order": {"agree": 5, "disagree": 0, "too_close_to_tell": 1}, "mean_difference": -0.15, "mean_absolute_difference_as_percent_of_the_mean_size": 11.5, "mean_absolute_difference_in_changes_between_members_as_percent_of_their_mean_size": 19.1}, "CCSD(T) on a cluster against r²SCAN+rVV10": {"on_each_member's_sign": {"agree": 4, "disagree": 0}, "on_each_pair's_order": {"agree": 5, "disagree": 0, "too_close_to_tell": 1}, "mean_difference": 0.385, "mean_absolute_difference_as_percent_of_the_mean_size": 29.4, "mean_absolute_difference_in_changes_between_members_as_percent_of_their_mean_size": 36.5}, "RPBE against r²SCAN+rVV10": {"on_each_member's_sign": {"agree": 4, "disagree": 0}, "on_each_pair's_order": {"agree": 3, "disagree": 1, "too_close_to_tell": 2}, "mean_difference": -0.065, "mean_absolute_difference_as_percent_of_the_mean_size": 10.3, "mean_absolute_difference_in_changes_between_members_as_percent_of_their_mean_size": 93.9}, "ωB97M-V on a cluster against r²SCAN+rVV10": {"on_each_member's_sign": {"agree": 4, "disagree": 0}, "on_each_pair's_order": {"agree": 5, "disagree": 0, "too_close_to_tell": 1}, "mean_difference": 0.225, "mean_absolute_difference_as_percent_of_the_mean_size": 17.2, "mean_absolute_difference_in_changes_between_members_as_percent_of_their_mean_size": 62.6}}}, {"quantity": "the largest rise on the whole way from the reactants to the products, any desorption included, in eV", "methods_and_checks": ["Plane-wave PAW DFT on slabs in VASP 6.6.1, with no zero-point terms. A learned potential proposed the structures, r²SCAN+rVV10 converged them, and any other method is a single point on those. Where 17 saddles from the same search were set against experiments, mostly for small molecules on silicon and metals, r²SCAN+rVV10's energy from the gas was off by 0.38 eV on average (70% of their mean size), and too low in 16. Against seven measured activation energies of eliminations from silanes, halodisilanes and germanes in the gas, r²SCAN+rVV10 with zero-point terms was off by 0.18 eV on average (8%), and missed our mark on the changes between like reactions (0.28 eV off, or about 100% of their mean size). On those molecules ωB97M-V (7%) and CCSD(T) (5%) met our marks. The highest step of one atom's removal didn't predict the measured activation energies of eight whole etches of Si and SiO₂, and missed our mark. Three of those, all by halogens or their atoms, had a stage for which no path to a stable product was found, and the other five were off by 0.8 eV on average (about 80%). These checks, and any counts of repeated searches, are from calculations in our DFT code, another code. The quickest 26 of 28 steps that were searched afresh in both codes had the same sort of outcome, though in one a search found only a part of the path. Their r²SCAN+rVV10 barriers and other energies differed by a mean 0.018 eV (under 2%), and by at most 0.05 eV but for two reaction energies (0.13 and 0.28 eV), whose searches probably found different products. The other 2 weren't compared. RPBE has no dispersion term, so can put a state that dispersion binds, as it does a large adsorbed molecule, far too high. The methods' agreement is therefore also counted without it. A value “on a cluster” is a hybrid's on the slab, corrected to the named method on a cluster that is cut from it, and so isn't independent of that hybrid's."], "members": [{"member": "HF", "r²SCAN+rVV10": 1.12, "CCSD(T) on a cluster": 1.48, "HSE06-D3(BJ)": 1.29, "rev-vdW-DF2": 0.94, "RPBE": 1.26, "ωB97M-V on a cluster": 1.24}, {"member": "H₂O", "r²SCAN+rVV10": 1.43, "CCSD(T) on a cluster": 1.91, "HSE06-D3(BJ)": 1.6, "rev-vdW-DF2": 1.27, "RPBE": 1.24, "ωB97M-V on a cluster": 1.77}, {"member": "NH₃", "r²SCAN+rVV10": 1.24, "CCSD(T) on a cluster": 1.58, "HSE06-D3(BJ)": 1.34, "rev-vdW-DF2": 1.13, "RPBE": 1.09, "ωB97M-V on a cluster": 1.49}, {"member": "none", "r²SCAN+rVV10": 1.44, "CCSD(T) on a cluster": 1.8, "HSE06-D3(BJ)": 1.58, "rev-vdW-DF2": 1.29, "RPBE": 1.38, "ωB97M-V on a cluster": 1.63}], "agreement": {"margin": 0.03, "all methods but CCSD(T) on a cluster and RPBE and ωB97M-V on a cluster": {"on_each_member's_sign": {"agree": 4, "disagree": 0}, "on_each_pair's_order": {"agree": 5, "disagree": 0, "too_close_to_tell": 1}}, "all methods": {"on_each_member's_sign": {"agree": 4, "disagree": 0}, "on_each_pair's_order": {"agree": 3, "disagree": 2, "too_close_to_tell": 1}}, "HSE06-D3(BJ) against r²SCAN+rVV10": {"on_each_member's_sign": {"agree": 4, "disagree": 0}, "on_each_pair's_order": {"agree": 5, "disagree": 0, "too_close_to_tell": 1}, "mean_difference": 0.145, "mean_absolute_difference_as_percent_of_the_mean_size": 11.1, "mean_absolute_difference_in_changes_between_members_as_percent_of_their_mean_size": 20.9}, "rev-vdW-DF2 against r²SCAN+rVV10": {"on_each_member's_sign": {"agree": 4, "disagree": 0}, "on_each_pair's_order": {"agree": 5, "disagree": 0, "too_close_to_tell": 1}, "mean_difference": -0.15, "mean_absolute_difference_as_percent_of_the_mean_size": 11.5, "mean_absolute_difference_in_changes_between_members_as_percent_of_their_mean_size": 19.1}, "CCSD(T) on a cluster against r²SCAN+rVV10": {"on_each_member's_sign": {"agree": 4, "disagree": 0}, "on_each_pair's_order": {"agree": 5, "disagree": 0, "too_close_to_tell": 1}, "mean_difference": 0.385, "mean_absolute_difference_as_percent_of_the_mean_size": 29.4, "mean_absolute_difference_in_changes_between_members_as_percent_of_their_mean_size": 36.5}, "RPBE against r²SCAN+rVV10": {"on_each_member's_sign": {"agree": 4, "disagree": 0}, "on_each_pair's_order": {"agree": 3, "disagree": 1, "too_close_to_tell": 2}, "mean_difference": -0.065, "mean_absolute_difference_as_percent_of_the_mean_size": 10.3, "mean_absolute_difference_in_changes_between_members_as_percent_of_their_mean_size": 93.9}, "ωB97M-V on a cluster against r²SCAN+rVV10": {"on_each_member's_sign": {"agree": 4, "disagree": 0}, "on_each_pair's_order": {"agree": 5, "disagree": 0, "too_close_to_tell": 1}, "mean_difference": 0.225, "mean_absolute_difference_as_percent_of_the_mean_size": 17.2, "mean_absolute_difference_in_changes_between_members_as_percent_of_their_mean_size": 62.6}}}, {"quantity": "the saddle's energy from the gas, in eV", "methods_and_checks": ["Plane-wave PAW DFT on slabs in VASP 6.6.1, with no zero-point terms. A learned potential proposed the structures, r²SCAN+rVV10 converged them, and any other method is a single point on those. Where 17 saddles from the same search were set against experiments, mostly for small molecules on silicon and metals, r²SCAN+rVV10's energy from the gas was off by 0.38 eV on average (70% of their mean size), and too low in 16. Against seven measured activation energies of eliminations from silanes, halodisilanes and germanes in the gas, r²SCAN+rVV10 with zero-point terms was off by 0.18 eV on average (8%), and missed our mark on the changes between like reactions (0.28 eV off, or about 100% of their mean size). On those molecules ωB97M-V (7%) and CCSD(T) (5%) met our marks. The highest step of one atom's removal didn't predict the measured activation energies of eight whole etches of Si and SiO₂, and missed our mark. Three of those, all by halogens or their atoms, had a stage for which no path to a stable product was found, and the other five were off by 0.8 eV on average (about 80%). These checks, and any counts of repeated searches, are from calculations in our DFT code, another code. The quickest 26 of 28 steps that were searched afresh in both codes had the same sort of outcome, though in one a search found only a part of the path. Their r²SCAN+rVV10 barriers and other energies differed by a mean 0.018 eV (under 2%), and by at most 0.05 eV but for two reaction energies (0.13 and 0.28 eV), whose searches probably found different products. The other 2 weren't compared. RPBE has no dispersion term, so can put a state that dispersion binds, as it does a large adsorbed molecule, far too high. The methods' agreement is therefore also counted without it. A value “on a cluster” is a hybrid's on the slab, corrected to the named method on a cluster that is cut from it, and so isn't independent of that hybrid's."], "members": [{"member": "HF", "r²SCAN+rVV10": 0.5, "CCSD(T) on a cluster": 1.08, "HSE06-D3(BJ)": 0.78, "rev-vdW-DF2": 0.39, "RPBE": 1.19, "ωB97M-V on a cluster": 0.78}, {"member": "H₂O", "r²SCAN+rVV10": 0.59, "CCSD(T) on a cluster": 1.27, "HSE06-D3(BJ)": 0.88, "rev-vdW-DF2": 0.53, "RPBE": 1.22, "ωB97M-V on a cluster": 1.04}, {"member": "NH₃", "r²SCAN+rVV10": 0.2, "CCSD(T) on a cluster": 0.78, "HSE06-D3(BJ)": 0.41, "rev-vdW-DF2": 0.18, "RPBE": 0.92, "ωB97M-V on a cluster": 0.6}, {"member": "none", "r²SCAN+rVV10": 1.2, "CCSD(T) on a cluster": 1.64, "HSE06-D3(BJ)": 1.39, "rev-vdW-DF2": 1.09, "RPBE": 1.4, "ωB97M-V on a cluster": 1.45}], "agreement": {"margin": 0.03, "all methods but CCSD(T) on a cluster and RPBE and ωB97M-V on a cluster": {"on_each_member's_sign": {"agree": 4, "disagree": 0}, "on_each_pair's_order": {"agree": 6, "disagree": 0}}, "all methods": {"on_each_member's_sign": {"agree": 4, "disagree": 0}, "on_each_pair's_order": {"agree": 5, "disagree": 0, "too_close_to_tell": 1}}, "HSE06-D3(BJ) against r²SCAN+rVV10": {"on_each_member's_sign": {"agree": 4, "disagree": 0}, "on_each_pair's_order": {"agree": 6, "disagree": 0}, "mean_difference": 0.242, "mean_absolute_difference_as_percent_of_the_mean_size": 39.0, "mean_absolute_difference_in_changes_between_members_as_percent_of_their_mean_size": 12.0}, "rev-vdW-DF2 against r²SCAN+rVV10": {"on_each_member's_sign": {"agree": 4, "disagree": 0}, "on_each_pair's_order": {"agree": 6, "disagree": 0}, "mean_difference": -0.075, "mean_absolute_difference_as_percent_of_the_mean_size": 12.0, "mean_absolute_difference_in_changes_between_members_as_percent_of_their_mean_size": 10.4}, "CCSD(T) on a cluster against r²SCAN+rVV10": {"on_each_member's_sign": {"agree": 4, "disagree": 0}, "on_each_pair's_order": {"agree": 6, "disagree": 0}, "mean_difference": 0.57, "mean_absolute_difference_as_percent_of_the_mean_size": 91.6, "mean_absolute_difference_in_changes_between_members_as_percent_of_their_mean_size": 23.3}, "RPBE against r²SCAN+rVV10": {"on_each_member's_sign": {"agree": 4, "disagree": 0}, "on_each_pair's_order": {"agree": 5, "disagree": 0, "too_close_to_tell": 1}, "mean_difference": 0.56, "mean_absolute_difference_as_percent_of_the_mean_size": 90.0, "mean_absolute_difference_in_changes_between_members_as_percent_of_their_mean_size": 52.4}, "ωB97M-V on a cluster against r²SCAN+rVV10": {"on_each_member's_sign": {"agree": 4, "disagree": 0}, "on_each_pair's_order": {"agree": 6, "disagree": 0}, "mean_difference": 0.345, "mean_absolute_difference_as_percent_of_the_mean_size": 55.4, "mean_absolute_difference_in_changes_between_members_as_percent_of_their_mean_size": 23.3}}}, {"quantity": "the adsorption energy, in eV", "methods_and_checks": ["Plane-wave PAW DFT on slabs in VASP 6.6.1, with no zero-point terms. A learned potential proposed the structures, r²SCAN+rVV10 converged them, and any other method is a single point on those. Where 17 saddles from the same search were set against experiments, mostly for small molecules on silicon and metals, r²SCAN+rVV10's energy from the gas was off by 0.38 eV on average (70% of their mean size), and too low in 16. Against seven measured activation energies of eliminations from silanes, halodisilanes and germanes in the gas, r²SCAN+rVV10 with zero-point terms was off by 0.18 eV on average (8%), and missed our mark on the changes between like reactions (0.28 eV off, or about 100% of their mean size). On those molecules ωB97M-V (7%) and CCSD(T) (5%) met our marks. The highest step of one atom's removal didn't predict the measured activation energies of eight whole etches of Si and SiO₂, and missed our mark. Three of those, all by halogens or their atoms, had a stage for which no path to a stable product was found, and the other five were off by 0.8 eV on average (about 80%). These checks, and any counts of repeated searches, are from calculations in our DFT code, another code. The quickest 26 of 28 steps that were searched afresh in both codes had the same sort of outcome, though in one a search found only a part of the path. Their r²SCAN+rVV10 barriers and other energies differed by a mean 0.018 eV (under 2%), and by at most 0.05 eV but for two reaction energies (0.13 and 0.28 eV), whose searches probably found different products. The other 2 weren't compared. RPBE has no dispersion term, so can put a state that dispersion binds, as it does a large adsorbed molecule, far too high. The methods' agreement is therefore also counted without it. A value “on a cluster” is a hybrid's on the slab, corrected to the named method on a cluster that is cut from it, and so isn't independent of that hybrid's."], "members": [{"member": "HF", "r²SCAN+rVV10": -0.62, "CCSD(T) on a cluster": -0.4, "HSE06-D3(BJ)": -0.51, "rev-vdW-DF2": -0.54, "RPBE": -0.07, "ωB97M-V on a cluster": -0.46}, {"member": "H₂O", "r²SCAN+rVV10": -0.85, "CCSD(T) on a cluster": -0.65, "HSE06-D3(BJ)": -0.73, "rev-vdW-DF2": -0.74, "RPBE": -0.02, "ωB97M-V on a cluster": -0.73}, {"member": "NH₃", "r²SCAN+rVV10": -1.04, "CCSD(T) on a cluster": -0.79, "HSE06-D3(BJ)": -0.92, "rev-vdW-DF2": -0.95, "RPBE": -0.17, "ωB97M-V on a cluster": -0.89}, {"member": "none", "r²SCAN+rVV10": -0.24, "CCSD(T) on a cluster": -0.16, "HSE06-D3(BJ)": -0.2, "rev-vdW-DF2": -0.2, "RPBE": 0.02, "ωB97M-V on a cluster": -0.18}], "agreement": {"margin": 0.03, "all methods but CCSD(T) on a cluster and RPBE and ωB97M-V on a cluster": {"on_each_member's_sign": {"agree": 4, "disagree": 0}, "on_each_pair's_order": {"agree": 6, "disagree": 0}}, "all methods": {"on_each_member's_sign": {"agree": 2, "disagree": 0, "too_close_to_tell": 2}, "on_each_pair's_order": {"agree": 5, "disagree": 1}}, "HSE06-D3(BJ) against r²SCAN+rVV10": {"on_each_member's_sign": {"agree": 4, "disagree": 0}, "on_each_pair's_order": {"agree": 6, "disagree": 0}, "mean_difference": 0.0975, "mean_absolute_difference_as_percent_of_the_mean_size": 14.2, "mean_absolute_difference_in_changes_between_members_as_percent_of_their_mean_size": 9.5}, "rev-vdW-DF2 against r²SCAN+rVV10": {"on_each_member's_sign": {"agree": 4, "disagree": 0}, "on_each_pair's_order": {"agree": 6, "disagree": 0}, "mean_difference": 0.08, "mean_absolute_difference_as_percent_of_the_mean_size": 11.6, "mean_absolute_difference_in_changes_between_members_as_percent_of_their_mean_size": 8.4}, "CCSD(T) on a cluster against r²SCAN+rVV10": {"on_each_member's_sign": {"agree": 4, "disagree": 0}, "on_each_pair's_order": {"agree": 6, "disagree": 0}, "mean_difference": 0.187, "mean_absolute_difference_as_percent_of_the_mean_size": 27.3, "mean_absolute_difference_in_changes_between_members_as_percent_of_their_mean_size": 20.2}, "RPBE against r²SCAN+rVV10": {"on_each_member's_sign": {"agree": 2, "disagree": 0, "too_close_to_tell": 2}, "on_each_pair's_order": {"agree": 5, "disagree": 1}, "mean_difference": 0.627, "mean_absolute_difference_as_percent_of_the_mean_size": 91.3, "mean_absolute_difference_in_changes_between_members_as_percent_of_their_mean_size": 80.2}, "ωB97M-V on a cluster against r²SCAN+rVV10": {"on_each_member's_sign": {"agree": 4, "disagree": 0}, "on_each_pair's_order": {"agree": 6, "disagree": 0}, "mean_difference": 0.122, "mean_absolute_difference_as_percent_of_the_mean_size": 17.8, "mean_absolute_difference_in_changes_between_members_as_percent_of_their_mean_size": 12.5}}}, {"quantity": "the reaction energy, in eV", "methods_and_checks": ["Plane-wave PAW DFT on slabs in VASP 6.6.1, with no zero-point terms. A learned potential proposed the structures, r²SCAN+rVV10 converged them, and any other method is a single point on those. Where 17 saddles from the same search were set against experiments, mostly for small molecules on silicon and metals, r²SCAN+rVV10's energy from the gas was off by 0.38 eV on average (70% of their mean size), and too low in 16. Against seven measured activation energies of eliminations from silanes, halodisilanes and germanes in the gas, r²SCAN+rVV10 with zero-point terms was off by 0.18 eV on average (8%), and missed our mark on the changes between like reactions (0.28 eV off, or about 100% of their mean size). On those molecules ωB97M-V (7%) and CCSD(T) (5%) met our marks. The highest step of one atom's removal didn't predict the measured activation energies of eight whole etches of Si and SiO₂, and missed our mark. Three of those, all by halogens or their atoms, had a stage for which no path to a stable product was found, and the other five were off by 0.8 eV on average (about 80%). These checks, and any counts of repeated searches, are from calculations in our DFT code, another code. The quickest 26 of 28 steps that were searched afresh in both codes had the same sort of outcome, though in one a search found only a part of the path. Their r²SCAN+rVV10 barriers and other energies differed by a mean 0.018 eV (under 2%), and by at most 0.05 eV but for two reaction energies (0.13 and 0.28 eV), whose searches probably found different products. The other 2 weren't compared. RPBE has no dispersion term, so can put a state that dispersion binds, as it does a large adsorbed molecule, far too high. The methods' agreement is therefore also counted without it. A value “on a cluster” is a hybrid's on the slab, corrected to the named method on a cluster that is cut from it, and so isn't independent of that hybrid's. A relay comes back unchanged, so it can't change this energy. Any differences here only show which forms of the surface and the product each case's search found."], "members": [{"member": "HF", "r²SCAN+rVV10": -0.37, "CCSD(T) on a cluster": -0.22, "HSE06-D3(BJ)": -0.21, "rev-vdW-DF2": -0.4, "RPBE": -0.33, "ωB97M-V on a cluster": -0.28}, {"member": "H₂O", "r²SCAN+rVV10": -0.37, "CCSD(T) on a cluster": -0.22, "HSE06-D3(BJ)": -0.21, "rev-vdW-DF2": -0.4, "RPBE": -0.32, "ωB97M-V on a cluster": -0.28}, {"member": "NH₃", "r²SCAN+rVV10": -0.37, "CCSD(T) on a cluster": -0.22, "HSE06-D3(BJ)": -0.21, "rev-vdW-DF2": -0.4, "RPBE": -0.32, "ωB97M-V on a cluster": -0.29}, {"member": "none", "r²SCAN+rVV10": -0.37, "CCSD(T) on a cluster": -0.22, "HSE06-D3(BJ)": -0.21, "rev-vdW-DF2": -0.4, "RPBE": -0.33, "ωB97M-V on a cluster": -0.28}], "agreement": {"margin": 0.03, "all methods but CCSD(T) on a cluster and RPBE and ωB97M-V on a cluster": {"on_each_member's_sign": {"agree": 4, "disagree": 0}, "on_each_pair's_order": {"agree": 0, "disagree": 0, "too_close_to_tell": 6}}, "all methods": {"on_each_member's_sign": {"agree": 4, "disagree": 0}, "on_each_pair's_order": {"agree": 0, "disagree": 0, "too_close_to_tell": 6}}, "HSE06-D3(BJ) against r²SCAN+rVV10": {"on_each_member's_sign": {"agree": 4, "disagree": 0}, "on_each_pair's_order": {"agree": 0, "disagree": 0, "too_close_to_tell": 6}, "mean_difference": 0.16, "mean_absolute_difference_as_percent_of_the_mean_size": 43.2, "mean_absolute_difference_in_changes_between_members_as_percent_of_their_mean_size": null}, "rev-vdW-DF2 against r²SCAN+rVV10": {"on_each_member's_sign": {"agree": 4, "disagree": 0}, "on_each_pair's_order": {"agree": 0, "disagree": 0, "too_close_to_tell": 6}, "mean_difference": -0.03, "mean_absolute_difference_as_percent_of_the_mean_size": 8.1, "mean_absolute_difference_in_changes_between_members_as_percent_of_their_mean_size": null}, "CCSD(T) on a cluster against r²SCAN+rVV10": {"on_each_member's_sign": {"agree": 4, "disagree": 0}, "on_each_pair's_order": {"agree": 0, "disagree": 0, "too_close_to_tell": 6}, "mean_difference": 0.15, "mean_absolute_difference_as_percent_of_the_mean_size": 40.5, "mean_absolute_difference_in_changes_between_members_as_percent_of_their_mean_size": null}, "RPBE against r²SCAN+rVV10": {"on_each_member's_sign": {"agree": 4, "disagree": 0}, "on_each_pair's_order": {"agree": 0, "disagree": 0, "too_close_to_tell": 6}, "mean_difference": 0.045, "mean_absolute_difference_as_percent_of_the_mean_size": 12.2, "mean_absolute_difference_in_changes_between_members_as_percent_of_their_mean_size": null}, "ωB97M-V on a cluster against r²SCAN+rVV10": {"on_each_member's_sign": {"agree": 4, "disagree": 0}, "on_each_pair's_order": {"agree": 0, "disagree": 0, "too_close_to_tell": 6}, "mean_difference": 0.0875, "mean_absolute_difference_as_percent_of_the_mean_size": 23.6, "mean_absolute_difference_in_changes_between_members_as_percent_of_their_mean_size": null}}}]}